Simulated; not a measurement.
{"material": "HfAl₃ on CdTe(001)", "family": "metallic compounds on III–V and II–VI semiconductors", "design": {"semiconductor": "CdTe", "face": "(001)", "contact": "HfAl3"}, "name": "HfAl₃ on CdTe(001)", "semiconductor": "CdTe", "semiconductor_face": "(001)", "contact": "HfAl3", "contact_structure": "D0₂₃", "contact_space_group": "I4/mmm", "spin": "none, so any magnetic order is left out", "terminating_element": null, "segregated_element": null, "method": "Periodic cells of alternating semiconductor and contact, each with two interfaces and its own orientation of the contact, which takes the strain. The learned potential PET-MAD chose each cell's endings and arrangement. Our DFT code then relaxed all but the semiconductor's middle in r²SCAN (PAW, 480 eV). A barrier joins r²SCAN's Fermi level to the bulk's HSE06 band edges through the electrostatic potential in that middle, with spin–orbit coupling in the valence edge. It and the interface energy are means of the cell's two interfaces. The interface energy is against the bulk semiconductor and the strained contact, whose strain energy is the learned potential's, at the chemical potentials given, which are in the middle of any range that is left free, and against the pure element for any added atoms. That with no reservoir has each cell at the potentials that favour it least, of those that the two crystals allow. A relaxation has settled once its forces are under 0.12 eV/Å and the next step promises under 0.03 eV, or once they are under 0.35 eV/Å and two steps have gained under 0.03 eV.", "check_against_measurements": {"summary": "This method failed its comparison with measurements on such contacts. Against 47 published barriers of cleanly laid contacts on III–V crystals, nearly all pure metals and two on an antimony-covered face, it was 0.30 eV off (root mean square), and 0.19 eV too low on average. The difference between two contacts on one crystal was 0.22 eV off, which is worse than the 0.17 eV of predicting none, though the difference between two semiconductors under one metal did beat that. These compounds, the ordered alloys and interface energies are unchecked. So these values are this method's, and aren't known to be a real contact's.", "properties": {}}, "notes": ["with one cell, the barrier is that of the arrangement found, and another search could give a different one", "every interface is clean and at 0 K; the search lets the outer 3 to 4 Å of each crystal mix, which for a reactive metal can take up most or all of the contact, as that may be only 11 Å thick", "the search is short and can miss the lowest arrangement, and the barriers have no image lowering or band bending", "the k-mesh is shifted to leave out the zone's centre, so states at a band's very edge aren't sampled; a negative barrier means that the Fermi level lies in the band, and its size is rough", "VASP supplied the band edges' small steps from the k-mesh to the true extrema, and the spin–orbit shift", "the comparison with measurements above has no II–VI crystal; in a separate one, electron barriers on ZnS, ZnTe and CdTe were nearly 0.4 eV too low"], "caution": "Some of these results are doubtful; see the notes after them.", "electron_barrier_eV": -0.23, "hole_barrier_eV": 1.47, "hse06_band_gap_eV": 1.24, "interface_energy_J_per_m2": 0.8, "interface_energy_with_no_reservoir_J_per_m2": 1.44, "values_are": "means over the cells", "cells_without_a_result": 0, "barrier_standard_error_eV": 0.27, "barrier_standard_error_is": "from the difference between a cell's two interfaces", "chemical_potentials_against_the_elements_eV": {"Cd": -0.57, "Te": -0.57, "Hf": -0.88, "Al": -0.29}, "cells": [{"contact_face": "(001)", "contact_strains_percent": [4.4, 4.4], "area_angstrom2": 86.1, "formula": "Al70Cd27Hf20Te34", "electron_barrier_eV": -0.23, "hole_barrier_eV": 1.47, "interface_energy_J_per_m2": 0.8, "rough_electron_barriers_at_the_semiconductors_upper_and_lower_faces_from_the_field_in_its_middle_eV": [-0.5, 0.05], "k_mesh": [4, 4, 1], "largest_force_eV_per_angstrom": 0.047, "relaxation_settled": true, "thickest_mixed_layer_angstrom": 0.0, "contact_atoms": 90, "contact_atoms_over_3.6_angstrom_from_the_semiconductors": 70, "structure_from_the_learned_potential": {"lattice_angstrom": [[9.278, 0.0, 0.0], [0.0, 9.278, 0.0], [-0.883, 3.207, 44.359]], "species": ["Al", "Al", "Al", "Al", "Al", "Hf", "Hf", "Hf", "Hf", "Hf", "Al", "Al", "Al", "Al", "Al", "Al", "Al", "Al", "Al", "Al", "Te", "Te", "Te", "Te", "Te", "Cd", "Cd", "Cd", "Cd", "Te", "Te", "Te", "Te", "Cd", "Cd", "Cd", "Cd", "Te", "Te", "Te", "Te", "Cd", "Cd", "Cd", "Cd", "Te", "Te", "Te", "Te", "Cd", "Cd", "Cd", "Cd", "Te", "Te", "Te", "Te", "Cd", "Cd", "Cd", "Cd", "Te", "Te", "Te", "Te", "Cd", "Cd", "Cd", "Cd", "Te", "Te", "Te", "Te", "Cd", "Cd", "Cd", "Te", "Te", "Te", "Te", "Te", "Al", "Al", "Al", "Al", "Al", "Al", "Al", "Al", "Al", "Al", "Hf", "Hf", "Hf", "Hf", "Hf", "Al", "Al", "Al", "Al", "Al", "Al", "Al", "Al", "Al", "Al", "Al", "Al", "Al", "Al", "Al", "Hf", "Hf", "Hf", "Hf", "Hf", "Al", "Al", "Al", "Al", "Al", "Al", "Al", "Al", "Al", "Al", "Al", "Al", "Al", "Al", "Al", "Al", "Al", "Al", "Al", "Al", "Hf", "Hf", "Hf", "Hf", "Hf", "Al", "Al", "Al", "Al", "Al", "Al", "Al", "Al", "Al", "Al"], "cartesian_positions_angstrom": [[3.269, 2.796, -16.035], [1.414, 6.483, -16.034], [6.982, 4.64, -16.026], [5.122, 8.36, -16.018], [8.838, 0.92, -16.017], [2.344, 9.278, -15.95], [0.473, 3.698, -15.942], [6.062, 1.871, -15.941], [7.905, 7.407, -15.943], [4.22, 5.576, -15.94], [6.975, 9.276, -14.004], [8.866, 5.572, -14.0], [3.269, 7.422, -13.993], [4.194, 0.945, -13.992], [5.09, 3.699, -13.996], [1.404, 1.849, -13.992], [0.49, 8.338, -13.992], [2.342, 4.641, -13.99], [7.891, 2.806, -13.962], [6.076, 6.481, -13.963], [8.845, 0.876, -12.087], [5.09, 8.381, -12.088], [3.27, 2.854, -12.02], [1.389, 6.393, -12.017], [6.962, 4.632, -11.863], [4.807, 4.347, -9.787], [9.122, 4.924, -9.778], [3.666, 9.094, -9.584], [1.004, 0.176, -9.595], [0.108, 2.565, -8.255], [4.54, 6.702, -8.249], [9.137, 7.197, -8.162], [4.786, 2.082, -8.161], [7.11, 2.323, -6.534], [6.819, 6.954, -6.534], [2.433, 2.359, -6.553], [2.214, 6.919, -6.554], [6.959, 4.639, -4.92], [6.959, 9.278, -4.92], [2.32, 4.639, -4.92], [2.32, 9.278, -4.92], [0.0, 0.0, -3.28], [0.0, 4.639, -3.28], [4.639, 0.0, -3.28], [4.639, 4.639, -3.28], [0.0, 2.32, -1.64], [0.0, 6.959, -1.64], [4.639, 2.32, -1.64], [4.639, 6.959, -1.64], [2.32, 6.959, 0.0], [2.32, 2.32, 0.0], [6.959, 6.959, 0.0], [6.959, 2.32, 0.0], [2.32, 9.278, 1.64], [2.32, 4.639, 1.64], [6.959, 9.278, 1.64], [6.959, 4.639, 1.64], [4.639, 4.639, 3.28], [4.639, 0.0, 3.28], [9.278, 4.639, 3.28], [9.278, 0.0, 3.28], [4.639, 6.959, 4.92], [4.639, 2.32, 4.92], [9.278, 6.959, 4.92], [9.278, 2.32, 4.92], [6.951, 2.124, 6.53], [6.957, 7.01, 6.529], [2.322, 2.243, 6.526], [2.336, 7.14, 6.511], [2.252, 4.718, 8.122], [2.573, 0.053, 8.326], [6.595, 9.2, 8.327], [7.153, 4.566, 8.149], [9.223, 9.207, 8.558], [4.688, 4.731, 9.368], [0.056, 4.809, 9.993], [8.886, 6.883, 12.032], [1.371, 3.173, 12.087], [7.014, 1.349, 12.136], [5.102, 5.042, 12.149], [3.319, 8.785, 12.153], [7.048, 6.02, 14.039], [1.467, 7.854, 14.044], [0.53, 5.07, 14.041], [8.86, 2.282, 14.062], [6.109, 3.18, 14.068], [5.165, 0.432, 14.072], [7.933, 8.83, 14.075], [3.272, 4.126, 14.059], [4.214, 6.97, 14.078], [2.4, 1.32, 14.088], [7.949, 4.169, 16.017], [2.372, 5.987, 16.023], [6.112, 7.838, 16.029], [0.529, 0.425, 16.036], [4.237, 2.305, 16.038], [5.157, 5.073, 16.093], [8.886, 6.928, 16.105], [7.02, 1.362, 16.122], [1.437, 3.209, 16.117], [3.315, 8.783, 16.12], [7.025, 5.997, 18.08], [3.305, 4.144, 18.08], [8.869, 2.288, 18.071], [5.169, 0.43, 18.067], [1.465, 7.852, 18.075], [4.24, 6.925, 18.072], [0.526, 5.071, 18.078], [6.096, 3.223, 18.076], [2.384, 1.36, 18.078], [7.952, 8.784, 18.079], [6.101, 7.852, 20.028], [2.39, 5.997, 20.03], [7.955, 4.14, 20.03], [4.245, 2.285, 20.028], [0.534, 0.429, 20.029], [5.17, 5.07, 20.192], [1.459, 3.213, 20.192], [7.026, 1.358, 20.192], [3.317, 8.781, 20.192], [8.883, 6.925, 20.196], [4.241, 6.925, 22.223], [0.53, 5.068, 22.223], [6.095, 3.214, 22.223], [2.384, 1.359, 22.223], [7.952, 8.78, 22.223], [7.025, 5.995, 22.223], [3.314, 4.14, 22.224], [8.881, 2.283, 22.223], [5.17, 0.429, 22.222], [1.459, 7.851, 22.224], [6.098, 7.849, 24.255], [2.387, 5.993, 24.258], [7.953, 4.136, 24.256], [4.242, 2.283, 24.256], [0.531, 0.426, 24.259], [5.172, 5.064, 24.417], [1.46, 3.208, 24.419], [7.026, 1.353, 24.417], [3.315, 8.777, 24.416], [8.884, 6.918, 24.417], [7.954, 8.771, 26.367], [4.241, 6.922, 26.367], [0.526, 5.061, 26.369], [6.097, 3.208, 26.373], [2.39, 1.352, 26.369], [5.17, 0.431, 26.366], [1.46, 7.849, 26.378], [7.027, 5.988, 26.365], [3.317, 4.144, 26.374], [8.88, 2.275, 26.373]]}, "structure_relaxed_in_r2scan": {"lattice_angstrom": [[9.278, 0.0, 0.0], [0.0, 9.278, 0.0], [-0.885, 3.214, 44.342]], "species": ["Al", "Al", "Al", "Al", "Al", "Hf", "Hf", "Hf", "Hf", "Hf", "Al", "Al", "Al", "Al", "Al", "Al", "Al", "Al", "Al", "Al", "Te", "Te", "Te", "Te", "Te", "Cd", "Cd", "Cd", "Cd", "Te", "Te", "Te", "Te", "Cd", "Cd", "Cd", "Cd", "Te", "Te", "Te", "Te", "Cd", "Cd", "Cd", "Cd", "Te", "Te", "Te", "Te", "Cd", "Cd", "Cd", "Cd", "Te", "Te", "Te", "Te", "Cd", "Cd", "Cd", "Cd", "Te", "Te", "Te", "Te", "Cd", "Cd", "Cd", "Cd", "Te", "Te", "Te", "Te", "Cd", "Cd", "Cd", "Te", "Te", "Te", "Te", "Te", "Al", "Al", "Al", "Al", "Al", "Al", "Al", "Al", "Al", "Al", "Hf", "Hf", "Hf", "Hf", "Hf", "Al", "Al", "Al", "Al", "Al", "Al", "Al", "Al", "Al", "Al", "Al", "Al", "Al", "Al", "Al", "Hf", "Hf", "Hf", "Hf", "Hf", "Al", "Al", "Al", "Al", "Al", "Al", "Al", "Al", "Al", "Al", "Al", "Al", "Al", "Al", "Al", "Al", "Al", "Al", "Al", "Al", "Hf", "Hf", "Hf", "Hf", "Hf", "Al", "Al", "Al", "Al", "Al", "Al", "Al", "Al", "Al", "Al"], "cartesian_positions_angstrom": [[3.264, 2.791, -16.026], [1.42, 6.481, -16.022], [6.981, 4.637, -16.028], [5.127, 8.357, -16.014], [8.836, 0.919, -16.013], [2.342, 9.275, -15.944], [0.473, 3.707, -15.94], [6.059, 1.868, -15.939], [7.909, 7.408, -15.94], [4.211, 5.569, -15.938], [6.978, 9.276, -14.031], [8.885, 5.585, -14.004], [3.295, 7.431, -14.011], [4.202, 0.922, -14.008], [5.074, 3.687, -14.004], [1.387, 1.844, -14.013], [0.486, 8.354, -14.005], [2.344, 4.637, -14.004], [7.895, 2.799, -13.983], [6.072, 6.481, -13.983], [8.809, 0.885, -12.077], [5.134, 8.378, -12.076], [3.259, 2.843, -12.026], [1.407, 6.407, -12.022], [6.965, 4.633, -11.861], [4.797, 4.373, -9.839], [9.139, 4.897, -9.839], [3.652, 9.116, -9.606], [1.01, 0.153, -9.608], [0.102, 2.551, -8.238], [4.545, 6.718, -8.235], [9.129, 7.166, -8.169], [4.796, 2.109, -8.165], [7.106, 2.326, -6.555], [6.821, 6.952, -6.555], [2.434, 2.356, -6.588], [2.21, 6.922, -6.589], [6.959, 4.639, -4.92], [6.959, 9.278, -4.92], [2.32, 4.639, -4.92], [2.32, 9.278, -4.92], [0.0, 0.0, -3.28], [0.0, 4.639, -3.28], [4.639, 0.0, -3.28], [4.639, 4.639, -3.28], [0.0, 2.32, -1.64], [0.0, 6.959, -1.64], [4.639, 2.32, -1.64], [4.639, 6.959, -1.64], [2.32, 6.959, 0.0], [2.32, 2.32, 0.0], [6.959, 6.959, 0.0], [6.959, 2.32, 0.0], [2.32, 9.278, 1.64], [2.32, 4.639, 1.64], [6.959, 9.278, 1.64], [6.959, 4.639, 1.64], [4.639, 4.639, 3.28], [4.639, 0.0, 3.28], [9.278, 4.639, 3.28], [9.278, 0.0, 3.28], [4.639, 6.959, 4.92], [4.639, 2.32, 4.92], [9.278, 6.959, 4.92], [9.278, 2.32, 4.92], [6.947, 2.138, 6.551], [6.951, 6.99, 6.552], [2.321, 2.26, 6.555], [2.333, 7.104, 6.538], [2.221, 4.7, 8.13], [2.581, 0.041, 8.311], [6.595, 9.198, 8.313], [7.13, 4.562, 8.133], [9.228, 9.184, 8.72], [4.666, 4.711, 9.382], [0.004, 4.782, 10.085], [8.87, 6.943, 12.028], [1.405, 3.146, 12.093], [7.022, 1.36, 12.152], [5.11, 5.05, 12.146], [3.328, 8.784, 12.163], [7.064, 6.033, 14.074], [1.475, 7.868, 14.071], [0.545, 5.073, 14.06], [8.876, 2.283, 14.086], [6.122, 3.18, 14.101], [5.172, 0.436, 14.091], [7.942, 8.844, 14.102], [3.292, 4.129, 14.091], [4.223, 6.975, 14.1], [2.416, 1.314, 14.113], [7.96, 4.164, 16.019], [2.38, 6.002, 16.024], [6.107, 7.852, 16.034], [0.54, 0.429, 16.044], [4.247, 2.293, 16.047], [5.164, 5.073, 16.087], [8.89, 6.935, 16.103], [7.032, 1.365, 16.122], [1.448, 3.212, 16.116], [3.322, 8.784, 16.12], [7.027, 5.998, 18.078], [3.309, 4.15, 18.08], [8.877, 2.293, 18.084], [5.174, 0.432, 18.081], [1.472, 7.854, 18.087], [4.242, 6.919, 18.08], [0.532, 5.067, 18.083], [6.099, 3.226, 18.079], [2.384, 1.359, 18.087], [7.951, 8.79, 18.084], [6.1, 7.851, 20.049], [2.384, 5.998, 20.057], [7.948, 4.147, 20.055], [4.238, 2.291, 20.05], [0.53, 0.428, 20.053], [5.168, 5.071, 20.174], [1.456, 3.216, 20.172], [7.026, 1.362, 20.181], [3.316, 8.781, 20.182], [8.88, 6.924, 20.179], [4.247, 6.922, 22.22], [0.527, 5.066, 22.219], [6.093, 3.218, 22.217], [2.388, 1.361, 22.219], [7.95, 8.777, 22.22], [7.02, 5.997, 22.22], [3.315, 4.14, 22.218], [8.882, 2.287, 22.216], [5.17, 0.43, 22.22], [1.456, 7.852, 22.222], [6.096, 7.852, 24.263], [2.387, 5.997, 24.258], [7.952, 4.138, 24.258], [4.24, 2.286, 24.26], [0.528, 0.427, 24.255], [5.169, 5.067, 24.383], [1.455, 3.212, 24.393], [7.022, 1.359, 24.382], [3.316, 8.782, 24.383], [8.876, 6.919, 24.386], [7.957, 8.781, 26.347], [4.234, 6.92, 26.348], [0.52, 5.069, 26.359], [6.097, 3.212, 26.358], [2.4, 1.357, 26.356], [5.168, 0.434, 26.351], [1.458, 7.848, 26.355], [7.025, 5.989, 26.352], [3.316, 4.144, 26.359], [8.874, 2.282, 26.357]]}}], "notes_on_the_results": {"notes": ["in cell 1 the two interfaces together are rich in the semiconductor's anions, as the search could choose among a face's endings and add atoms; a real contact with fewer to draw on could have another barrier", "at electron barriers under 0.12 eV the Fermi level is inside r²SCAN's own conduction band, whose electrons may hold the barrier up", "the search could add or remove atoms at the chemical potentials given, as if from a reservoir, and the interface energy includes what that gained; had the two crystals been their only source, with pure elements left over, the same cells would give 1.44 J/m², or less if those elements reacted in turn", "the calculated gap is 0.2 to 0.4 eV narrower than the measured one"]}, "run_times": ["structure search with the learned potential PET-MAD (151 atoms): 1,069 s on 16 vCPUs (AMD EPYC).", "r²SCAN relaxation in our DFT code (151 atoms): 189 s on 16 vCPUs (AMD EPYC).", "r²SCAN single point in our DFT code (151 atoms): 736 s on 60 vCPUs (AMD EPYC)."]}